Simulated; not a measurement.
{"material": "amorphous SiO₂/largely crystalline HfO₂ with an oxide layer of 50% Ce and 50% Mg", "family": "dipole layers between amorphous silica and largely crystalline hafnia", "design": {"dopant": "Ce", "codopant": "Mg", "share": 50}, "added_cations_1e14_per_cm2": {"Ce": 3.63, "Mg": 3.63}, "method": "Learned potentials made this structure. NEP89 quenched the two films, and PET-MAD relaxed them, and then, with every mass set to 25 u, melted the middle of the stack at 5000 K, held it at 3200 K for 4.5 ps, cooled it to 1400 K in 9 ps and then to 100 K, and relaxed it. r²SCAN at 500 eV (PAW, Γ point, dipole correction) then relaxed it for up to 12 steps, towards 0.12 eV/Å. Atoms tagged 0 stayed where the potentials put them, and those tagged 2 moved as one body. The undoped stacks' and crystalline oxides' values were calculated beforehand in the DFT code, with the same PAW files. A threshold shift is the vacuum step of a blank, which is the same stack with a layer of HfO₂, less this stack's.", "check_against_measurements": "This method missed its check: for six elements, differences between mean shifts were 0.32 V off, where 0.25 was allowed and predicting no change gives 0.44. That supports a large change's direction, and not its size. The other quantities are unchecked. No measured shift was compared for Ce.", "limits": "There is no silicon channel, gate metal or fixed charge, and the layer was put at the interface by hand. The potentials have no explicit long-range electrostatics. PET-MAD's energies favour large dipoles more than r²SCAN's do, so it probably exaggerates differences between layers. The slab's free faces can set its gap. The melt's height is fixed by an assumed volume for each oxide, which the added thickness mostly repeats.", "note": "This is one small glass. Its step scatters from glass to glass by 0.6 to 1.2 V, depending on the layer, so only the mean of many is a prediction. A state's shares are as the DFT code divides it among the atoms, and another division would give other shares.", "zero_of_the_shifts": "The blank only adds HfO₂ to HfO₂, which should shift nothing, yet its vacuum step lies 0.26 ± 0.05 V from that of the stack with no layer, for an unknown cause. So the zero of these shifts is unsure by about that much, and those from the blank were mostly more negative than the measured ones.", "threshold_shift_of_all_cells_V": {"mean": -0.422, "standard_error": 0.064, "cells": 125, "mean_from_the_stack_with_no_layer": -0.147}, "r2SCAN": {"vacuum_step_hafnia_less_silica_eV": -1.006, "slab_gap_eV": 1.025, "highest_filled_state_shares": {"O": 0.95, "Si": 0.0, "Hf": 0.04, "Ce": 0.0, "Mg": 0.0}, "lowest_empty_state_shares": {"O": 0.03, "Si": 0.0, "Hf": 0.0, "Ce": 0.97, "Mg": 0.0}, "threshold_shift_V": -0.69, "largest_force_left_eV_per_angstrom": 0.623, "dopants": {"Ce": {"effective_coordination_number": 5.0, "oxygen_bond_angstrom": 2.217, "share_of_its_oxygens_on_Si": 0.53, "share_of_its_oxygens_on_Hf": 0.58}, "Mg": {"effective_coordination_number": 4.31, "oxygen_bond_angstrom": 2.028, "share_of_its_oxygens_on_Si": 0.56, "share_of_its_oxygens_on_Hf": 0.75}}, "Si_O_Si_bridges": 38, "oxygens_on_one_Si": 20, "O_O_bonds": 0}, "structure_from_the_learned_potentials": {"cell_angstrom": [10.5, 10.5, 29.0], "elements": "O O O O O Si Si O O O O O O O Si O O Si O O O Si Si Si Si O O Si O O O Si O Si O O O O O O O Si O O O Si O Si O O Si Si O O Si O Si O O Si Si O O O Si O Si O O Si O Si O O O O Hf Hf O Hf Hf O O O O O O O O Hf O O Hf Hf O Hf O Hf Hf O O O Hf O Hf Hf O Hf O Hf O O O O Hf O Hf Hf O Hf O Hf O Hf O O O O O O O O O O O O O O O Hf Hf Hf O O Ce O Mg O Ce Ce Mg O O O O Mg Ce O O Mg O O O O", "tags": "00010000110000011110000101110100111110010010011010111110110100111001111021121221221111122221212221111121122211212212122211121112221211222121211211111111111111111111", "positions_angstrom": [[8.595, 2.858, 5.329], [7.49, 2.323, 7.64], [4.572, 2.184, 7.924], [5.597, 6.03, 11.116], [8.938, 7.068, 8.581], [7.246, 3.088, 6.23], [4.482, 1.883, 6.335], [7.182, 4.684, 6.513], [7.443, 0.129, 12.143], [4.814, 7.986, 9.608], [0.291, 10.341, 7.994], [3.583, 8.041, 5.878], [9.866, 8.601, 6.288], [5.073, 6.066, 6.442], [10.054, 2.414, 5.932], [10.304, 4.064, 11.721], [3.166, 6.613, 12.078], [4.793, 1.636, 9.485], [2.838, 9.305, 10.728], [5.875, 2.416, 5.651], [7.478, 7.368, 6.479], [3.532, 6.531, 6.482], [8.811, 2.454, 8.562], [6.053, 7.055, 9.966], [6.568, 6.095, 7.016], [7.252, 2.686, 12.684], [9.73, 9.053, 10.191], [0.688, 7.106, 15.351], [2.935, 6.519, 8.002], [3.413, 4.962, 10.047], [10.207, 0.818, 5.594], [3.209, 9.513, 6.465], [4.38, 4.184, 12.384], [0.634, 3.359, 14.751], [0.462, 3.05, 16.308], [4.888, 0.028, 9.448], [9.037, 1.15, 9.516], [2.65, 5.409, 5.668], [6.499, 6.269, 8.637], [3.516, 2.081, 10.403], [4.184, 0.282, 6.09], [2.167, 3.931, 6.209], [9.023, 3.874, 9.444], [8.343, 9.506, 8.106], [10.048, 2.59, 7.542], [8.877, 7.636, 10.106], [1.53, 8.441, 15.751], [9.527, 10.202, 9.004], [5.049, 1.286, 12.652], [0.786, 3.398, 5.505], [4.099, 5.47, 11.438], [0.525, 0.55, 14.052], [8.265, 8.262, 13.206], [0.851, 5.454, 9.597], [10.041, 4.831, 10.372], [2.064, 4.099, 7.843], [3.875, 9.285, 9.5], [1.366, 5.895, 16.199], [1.741, 9.798, 5.87], [6.516, 1.483, 11.924], [8.673, 8.107, 7.312], [3.147, 9.31, 8.067], [9.391, 6.348, 11.005], [6.176, 1.955, 10.355], [7.129, 0.496, 16.024], [3.262, 2.797, 5.804], [2.335, 5.307, 8.914], [7.332, 7.903, 10.486], [4.266, 6.504, 16.069], [8.347, 9.875, 13.289], [5.899, 9.919, 16.267], [0.245, 10.005, 6.404], [3.875, 2.792, 23.604], [7.627, 8.133, 17.971], [2.181, 3.662, 14.371], [1.433, 2.791, 23.664], [8.989, 0.93, 19.509], [2.582, 4.541, 23.239], [9.083, 8.04, 21.65], [0.958, 9.864, 17.421], [10.494, 6.29, 22.14], [9.123, 9.796, 23.6], [9.961, 10.184, 13.165], [7.815, 2.683, 19.315], [5.018, 6.26, 19.966], [4.738, 9.812, 19.966], [5.338, 1.145, 18.21], [9.123, 2.795, 23.603], [6.681, 2.793, 23.657], [2.582, 1.04, 23.238], [6.362, 1.043, 21.839], [7.797, 6.176, 19.609], [7.828, 4.542, 23.231], [3.742, 4.478, 19.452], [1.433, 9.789, 23.663], [10.496, 2.792, 22.134], [9.085, 1.049, 21.646], [3.798, 1.241, 19.533], [6.486, 2.826, 17.816], [10.002, 4.482, 14.442], [2.623, 8.809, 18.117], [4.883, 3.918, 15.098], [2.582, 8.039, 23.24], [7.684, 9.838, 19.878], [1.104, 2.686, 18.28], [5.244, 6.293, 22.13], [6.358, 4.543, 21.84], [7.829, 8.042, 23.232], [3.828, 8.706, 13.962], [3.34, 4.69, 15.854], [3.835, 1.043, 21.652], [7.829, 0.428, 17.544], [6.682, 6.293, 23.656], [3.875, 9.795, 23.61], [9.057, 8.08, 19.51], [3.834, 8.047, 21.653], [3.702, 7.86, 19.55], [7.832, 1.043, 23.23], [1.11, 1.042, 21.848], [10.498, 9.79, 22.133], [10.237, 6.378, 20.037], [9.009, 4.512, 19.507], [5.023, 2.857, 20.016], [5.244, 2.792, 22.131], [9.55, 6.824, 15.531], [2.484, 2.868, 19.842], [10.266, 2.733, 19.991], [1.108, 4.543, 21.853], [1.435, 6.29, 23.671], [3.878, 6.293, 23.607], [10.246, 9.78, 20.038], [6.683, 9.793, 23.658], [5.083, 8.088, 18.074], [2.345, 0.913, 18.136], [9.08, 4.549, 21.648], [3.831, 4.547, 21.65], [9.123, 6.292, 23.612], [0.027, 4.606, 18.23], [1.11, 8.037, 21.851], [6.3, 9.747, 18.424], [5.244, 9.794, 22.134], [9.104, 6.496, 13.513], [5.272, 4.432, 17.979], [6.36, 8.044, 21.841], [3.213, 2.247, 12.492], [7.706, 5.199, 13.484], [0.929, 6.4, 18.339], [6.817, 2.084, 15.969], [2.312, 8.483, 12.624], [6.507, 6.291, 17.935], [8.973, 3.475, 12.988], [10.352, 1.015, 18.06], [2.588, 6.2, 19.289], [0.601, 0.24, 15.613], [2.812, 3.871, 17.602], [6.08, 4.07, 13.587], [3.925, 8.534, 16.039], [0.707, 7.077, 13.688], [10.431, 8.173, 17.987], [9.696, 4.826, 16.415], [1.962, 0.41, 13.274], [0.049, 2.124, 13.818], [7.96, 10.488, 14.746], [7.944, 4.528, 17.489]]}, "structure_after_r2SCAN": {"cell_angstrom": [10.5, 10.5, 29.0], "elements": "O O O O O Si Si O O O O O O O Si O O Si O O O Si Si Si Si O O Si O O O Si O Si O O O O O O O Si O O O Si O Si O O Si Si O O Si O Si O O Si Si O O O Si O Si O O Si O Si O O O O Hf Hf O Hf Hf O O O O O O O O Hf O O Hf Hf O Hf O Hf Hf O O O Hf O Hf Hf O Hf O Hf O O O O Hf O Hf Hf O Hf O Hf O Hf O O O O O O O O O O O O O O O Hf Hf Hf O O Ce O Mg O Ce Ce Mg O O O O Mg Ce O O Mg O O O O", "tags": "00010000110000011110000101110100111110010010011010111110110100111001111021121221221111122221212221111121122211212212122211121112221211222121211211111111111111111111", "positions_angstrom": [[8.595, 2.858, 5.329], [7.49, 2.323, 7.64], [4.572, 2.184, 7.924], [5.637, 5.977, 11.073], [8.938, 7.068, 8.581], [7.246, 3.088, 6.23], [4.482, 1.883, 6.335], [7.182, 4.684, 6.513], [7.49, 0.186, 11.921], [4.756, 7.969, 9.657], [0.291, 10.341, 7.994], [3.583, 8.041, 5.878], [9.866, 8.601, 6.288], [5.073, 6.066, 6.442], [10.054, 2.414, 5.932], [10.369, 4.053, 11.581], [3.291, 6.616, 12.178], [4.79, 1.627, 9.451], [2.788, 9.39, 10.668], [5.875, 2.416, 5.651], [7.478, 7.368, 6.479], [3.532, 6.531, 6.482], [8.811, 2.454, 8.562], [6.025, 7.054, 9.951], [6.568, 6.095, 7.016], [7.353, 2.731, 12.499], [9.726, 9.051, 10.19], [0.728, 7.204, 14.836], [2.935, 6.519, 8.002], [3.347, 4.965, 10.118], [10.207, 0.818, 5.594], [3.209, 9.513, 6.465], [4.445, 4.163, 12.415], [0.719, 3.575, 14.58], [0.393, 3.338, 16.105], [4.911, 0.016, 9.444], [9.05, 1.155, 9.518], [2.65, 5.409, 5.668], [6.499, 6.269, 8.637], [3.51, 2.068, 10.362], [4.184, 0.282, 6.09], [2.167, 3.931, 6.209], [8.983, 3.907, 9.381], [8.343, 9.506, 8.106], [10.048, 2.59, 7.542], [8.834, 7.664, 10.082], [1.632, 8.578, 14.806], [9.527, 10.202, 9.004], [5.126, 1.361, 12.583], [0.786, 3.398, 5.505], [4.146, 5.458, 11.472], [0.545, 0.652, 13.984], [8.295, 8.359, 12.979], [0.823, 5.532, 9.515], [10.037, 4.843, 10.27], [2.064, 4.099, 7.843], [3.871, 9.3, 9.494], [1.505, 6.22, 15.851], [1.741, 9.798, 5.87], [6.561, 1.542, 11.786], [8.673, 8.107, 7.312], [3.147, 9.31, 8.067], [9.325, 6.324, 10.932], [6.18, 2.013, 10.24], [7.037, 0.845, 15.638], [3.262, 2.797, 5.804], [2.335, 5.307, 8.914], [7.293, 7.933, 10.448], [4.268, 6.903, 15.805], [8.373, 9.964, 13.099], [5.69, 10.431, 15.896], [0.245, 10.005, 6.404], [3.6, 3.349, 23.258], [7.322, 8.678, 17.634], [2.29, 3.837, 14.278], [1.158, 3.349, 23.319], [8.62, 1.543, 19.164], [2.308, 5.098, 22.893], [8.808, 8.598, 21.304], [0.579, 10.382, 17.504], [10.219, 6.847, 21.794], [8.849, 10.353, 23.255], [9.982, 10.328, 13.063], [7.525, 3.256, 18.796], [4.757, 6.841, 19.61], [4.467, 10.375, 19.598], [5.099, 1.75, 17.802], [8.848, 3.352, 23.257], [6.407, 3.35, 23.312], [2.307, 1.598, 22.892], [6.088, 1.6, 21.494], [7.526, 6.687, 19.186], [7.554, 5.1, 22.886], [3.483, 5.017, 19.189], [1.158, 10.346, 23.317], [10.221, 3.35, 21.788], [8.81, 1.606, 21.301], [3.596, 1.823, 19.223], [6.196, 3.398, 17.119], [10.073, 4.644, 14.159], [2.289, 9.228, 17.704], [4.992, 4.08, 15.241], [2.307, 8.597, 22.894], [7.401, 10.401, 19.539], [0.85, 3.198, 18.09], [4.969, 6.85, 21.784], [6.084, 5.1, 21.495], [7.554, 8.599, 22.886], [4.007, 9.008, 13.667], [3.378, 5.06, 15.775], [3.56, 1.6, 21.307], [7.614, 0.895, 17.185], [6.408, 6.851, 23.31], [3.601, 10.352, 23.264], [8.752, 8.557, 19.147], [3.559, 8.604, 21.308], [3.423, 8.379, 19.206], [7.557, 1.6, 22.884], [0.836, 1.599, 21.503], [10.223, 10.348, 21.788], [9.961, 6.881, 19.691], [8.696, 5.028, 19.152], [4.765, 3.427, 19.718], [4.97, 3.35, 21.786], [9.624, 7.01, 15.199], [2.216, 3.418, 19.634], [9.939, 3.317, 19.69], [0.834, 5.101, 21.507], [1.16, 6.848, 23.325], [3.603, 6.85, 23.261], [10.043, 10.299, 19.584], [6.408, 10.351, 23.312], [4.787, 8.672, 17.714], [2.027, 1.38, 18.047], [8.805, 5.106, 21.302], [3.556, 5.104, 21.304], [8.849, 6.849, 23.266], [-0.31, 5.096, 17.821], [0.836, 8.594, 21.506], [6.028, 10.313, 18.08], [4.969, 10.351, 21.789], [9.037, 6.534, 13.238], [4.939, 4.99, 17.648], [6.085, 8.601, 21.496], [3.236, 2.279, 12.441], [7.688, 5.214, 13.502], [0.643, 6.857, 17.974], [6.845, 2.429, 15.371], [2.318, 8.503, 12.543], [6.19, 6.835, 17.499], [9.073, 3.454, 12.856], [10.027, 1.624, 17.784], [2.312, 6.727, 18.949], [0.535, 0.338, 15.553], [2.579, 4.304, 17.404], [6.214, 3.889, 13.672], [3.731, 9.01, 15.671], [0.627, 6.959, 13.195], [10.118, 8.573, 17.62], [9.361, 5.086, 16.013], [2.019, 0.497, 13.279], [0.185, 2.251, 13.711], [7.895, 10.604, 14.513], [7.566, 5.049, 16.948]]}, "run_times": ["melt and quench of 2 cells with the learned potential PET-MAD, 64 runs (164 atoms): 2,116 to 5,305 s each on 4 vCPUs (AMD EPYC, Intel Xeon).", "r²SCAN relaxation, 128 runs (164 atoms): 418 to 20,547 s each on 16 vCPUs (AMD EPYC, Intel Xeon).", "HSE06 single point, 4 runs (164 atoms): 503 to 865 s each on 16 vCPUs (AMD EPYC, Intel Xeon)."]}